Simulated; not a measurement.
{"formula": "Y6Fe2Bi", "space_group": "Immm", "property": "relaxed structure and formation energy", "method": {"name": "r²SCAN", "program": "our DFT code", "known_error": "On magnetic metals in our tests, it missed measured formation enthalpies by 0.08 eV per atom and volumes by 2% on average. Its competing phases and elements may have used any of our builds. Put on one zero, their energies agreed within 0.13 meV per atom in nine of ten, but about one magnetic run in fifty ended in another state."}, "notes": ["A learned potential took the relaxation's first steps, and DFT finished it. No distortion of lower symmetry was looked for, except any that an order of spins or orbitals brings, so the crystal may be unstable against one.", "The values with spin–orbit coupling rest on a further run, with no atom moved and the spins started along c. All the others leave it out. In our tests on six compounds, our DFT code and VASP differed by 0.01 eV per atom on average in the coupling's effect on the formation energy.", "The hull is built from a list of measured and predicted phases of these elements, in the same method. Most of those were relaxed by a learned potential and then loosely by DFT, which in a few left the potential's cell as it was.", "In our tests the cohesive energies of 22 transition metals missed by 0.4 eV per atom on average, and a compound carries its elements' errors in proportion.", "Without spin–orbit coupling, which lowers free atoms of Tl, Pb, Bi and Po, the cohesive energy is too high.", "The states at the Fermi level are averaged over about 0.1 eV.", "A label such as Y1 counts that element's sites, in the structure's order.", "Our list of phases has no other structure of this formula, so none was compared.", "r²SCAN puts the magnetic metals Cr, Fe and Co too low in energy beside many of their compounds, so one that has been made can seem unstable, most of all where that element is among its competing phases. In our tests, the formation energies of CoSb, Co₂P, Zr₂Co, HfCo₂, FeGe, FeSi and Cr₃Si lay about 0.1 to 0.2 eV per atom above measured ones, but those of Pt's alloys with Cr or Fe (CrPt₃, FePt, FePt₃ and Fe₃Pt) lay about as far below.", "r²SCAN can give a metal moments that are too large, or that the real one lacks, and can choose the wrong order."], "structure": {"cell": {"a": 9.709, "b": 9.829, "c": 10.206}, "sites": [["Y", "8l", 0, 0.2828, 0.2297], ["Y", "8m", 0.1991, 0, 0.1857], ["Y", "8n", 0.2855, 0.315, 0], ["Fe", "4g", 0, 0.1135, 0], ["Fe", "4i", 0, 0, 0.3919], ["Bi", "2b", 0, 0.5, 0.5], ["Bi", "2d", 0.5, 0, 0.5]], "relaxed_in": "r²SCAN", "before_relaxation": {"source": "a calculated one from the Alexandria database", "space_group": "Immm", "cell": {"a": 9.68, "b": 9.724, "c": 10.084}, "sites": [["Y", "8l", 0, 0.2788, 0.2301], ["Y", "8m", 0.1968, 0, 0.1858], ["Y", "8n", 0.2865, 0.3141, 0], ["Fe", "4g", 0, 0.1105, 0], ["Fe", "4i", 0, 0, 0.3933], ["Bi", "2b", 0, 0.5, 0.5], ["Bi", "2d", 0.5, 0, 0.5]]}}, "values": {"formation_energy_eV_per_atom": -0.184, "energy_above_hull_meV_per_atom": 88, "cohesive_energy_eV_per_atom": 4.22, "band_gap_eV": 0.0, "states_at_fermi_level_per_eV_per_atom": 0.63, "unenhanced_sommerfeld_coefficient_mJ_per_K2_per_mol_of_atoms": 1.48, "density_g_per_cm3": 5.82, "volume_Å3_per_atom": 27.06, "magnetic_order": "ferromagnetic", "kind_of_order_is_decided_in_this_method": true, "net_moment_μB_per_formula_unit": 1.87, "formation_energy_with_spin_orbit_eV_per_atom": -0.174, "band_gap_with_spin_orbit_eV": 0.0, "states_at_fermi_level_with_spin_orbit_per_eV_per_atom": 0.62, "dimensions_of_bonding": 3, "is_polar": false, "nearest_neighbours_Å": {"Fe–Fe": 2.21, "Y–Fe": 2.86, "Y–Bi": 3.17}, "neighbours": {"Y1": "2 Fe at 2.87 and 3.24 Å, 2 Bi at 3.17 and 3.49 Å and 8 Y at 3.42 to 3.72 Å", "Y2": "3 Fe (1 at 2.86 and 2 at 2.93 Å), 10 Y at 3.42 to 3.87 Å and 1 Bi at 3.48 Å", "Y3": "3 Fe (2 at 2.98 and 1 at 3.41 Å), 2 Bi at 3.31 and 3.73 Å and 9 Y at 3.59 to 3.73 Å", "Fe1": "1 Fe at 2.23 Å and 8 Y (2 at 2.87, 4 at 2.93 and 2 at 3.41 Å)", "Fe2": "1 Fe at 2.21 Å and 8 Y (2 at 2.86, 4 at 2.98 and 2 at 3.24 Å)", "Bi1": "12 Y (4 at 3.48, 4 at 3.49 and 4 at 3.73 Å) [icosahedron]", "Bi2": "8 Y (4 at 3.17 and 4 at 3.31 Å)"}, "shortest_distances_of_other_pairs_Å": {"Fe–Bi": 3.8}, "lowest_mixture_of_other_formulas": [{"formula": "Y", "share_of_atoms": 0.407}, {"formula": "Y6Fe13Bi", "space_group": "I4/mcm", "share_of_atoms": 0.342, "formation_energy_eV_per_atom": -0.16, "structure_is_by_analogy": true}, {"formula": "Y5Bi3", "space_group": "Pnma", "share_of_atoms": 0.251, "formation_energy_eV_per_atom": -0.866, "structure_is_from": "the Materials Project"}], "energy_above_that_mixture_meV_per_atom": 88}, "notes_on_the_results": {"notes": ["The formation energy is relative to hcp Y (ferromagnetic in r²SCAN, unlike the real metal; the moments lower that metal by about 40 meV per Y atom), ferromagnetic bcc Fe and rhombohedral Bi."]}, "run_times": {"relaxation_and_ground_state": ["The learned potential PET-OMat, first guess at the structure, which DFT may not use (18 atoms): 13 s on 4 vCPUs (AMD EPYC).", "Our DFT code, r²SCAN single point, 2 runs (18 atoms): 26 s (3×3×3 k-mesh, spin-polarised) and 29 s (96 k-points, light settings) on 4 vCPUs (AMD EPYC).", "Our DFT code, r²SCAN single point, 27 runs (spin-polarised): from 14 s (18 atoms, 96 k-points, light settings) to 91 s (36 atoms, 48 k-points, light settings) on 16 vCPUs, summing to 19 min.", "Our DFT code, r²SCAN relaxation, 2 runs (spin-polarised): 48 s (18 atoms, 96 k-points, 7 steps) and 78 s (36 atoms, 48 k-points, 6 steps) on 16 vCPUs (AMD EPYC).", "Our DFT code, r²SCAN single point with band energies (18 atoms, 192 k-points, bands at 107 k-points, spin-polarised): 70 s on 16 vCPUs (AMD EPYC).", "Our DFT code, r²SCAN single point with density of states (18 atoms, 45 k-points, 360-point k-mesh for the density of states, spin-polarised): 29 s on 16 vCPUs (AMD EPYC).", "Our DFT code, r²SCAN+SOC single point with density of states (18 atoms, 45 k-points, 360-point k-mesh for the density of states): 1.7 min on 16 vCPUs (AMD EPYC).", "Together these used 6.6 vCPU-hours."]}}